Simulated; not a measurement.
{"formula": "CaSnO2S", "space_group": "P4mm", "property": "electronic permittivity and Born charges", "method": {"name": "HSE06 perturbation theory, with the ions held, on the structure from r²SCAN", "program": "dft", "known_error": "In our tests of HSE06 on 19 crystals without moments, the electronic permittivity was typically 2% from the measured one, and at worst 35% too low."}, "notes": ["The indices and the reflectance, at normal incidence, hold well below the gap and above the vibrations, and the polarisability is by Clausius and Mossotti's relation. A single permittivity is a mean over directions, and the single index and the reflectance follow from the mean electronic permittivity. The principal indices are listed lowest first, and the birefringence is their spread.", "Tensors have x along a and y in the plane of a and b, and a Born tensor is that of the atom at its site's listed position, with a row for each direction of the field.", "The structure's stability wasn't tested in HSE06.", "The values leave out spin–orbit coupling.", "The remaining notes are on the crystal's structure and ground state.", "The gap in r²SCAN is typically 20 to 30% too narrow, by our tests."], "caution": "Some of these results are doubtful; see the notes after them.", "structure": {"cell": {"a": 3.842, "c": 5.791}, "sites": [["Ca", "1a", 0, 0, 0], ["Sn", "1b", 0.5, 0.5, 0.3708], ["O", "2c", 0.5, 0, 0.2438], ["S", "1b", 0.5, 0.5, 0.7784]], "relaxed_in": "r²SCAN", "starting_structure": "a calculated one from the Open Quantum Materials Database"}, "values": {"electronic_permittivity": 4.2, "refractive_index": 2.05, "principal_refractive_indices": [1.997, 1.997, 2.154], "birefringence": 0.158, "reflectance_below_the_gap": 0.119, "electronic_polarisability_Å3_per_formula_unit": 10.5, "electronic_permittivity_tensor": [[3.99, 0, 0], [0, 3.99, 0], [0, 0, 4.64]], "born_charges_e": [{"site": "Ca", "mean": 2.48, "tensor": [[2.45, 0, 0], [0, 2.45, 0], [0, 0, 2.53]]}, {"site": "Sn", "mean": 4.02, "tensor": [[4.0, 0, 0], [0, 4.0, 0], [0, 0, 4.06]]}, {"site": "O", "mean": -2.37, "tensor": [[-1.74, 0, 0], [0, -3.21, 0], [0, 0, -2.18]]}, {"site": "S", "mean": -1.75, "tensor": [[-1.51, 0, 0], [0, -1.51, 0], [0, 0, -2.23]]}]}, "ground_state": {"method": "r²SCAN", "program": "dft", "energy_above_hull_meV_per_atom": 22, "magnetic_order": "none"}, "notes_on_the_results": {"notes": ["Where the gap without exact exchange is narrow or closed, as it is here, HSE06's electronic permittivity can be far off."]}, "run_times": {"this_property": ["HSE06 single point (5 atoms, 96 k-points): 12 s on 16 vCPUs (AMD EPYC).", "HSE06 DFPT permittivity and Born charges with their ground state (5 atoms, 96 k-points, 384-point k-mesh for the field's response in a reduced basis, 1,152-point k-mesh for the sum of the electric susceptibility, 18-point k-mesh for the exact exchange in that response): 3.8 min on 16 vCPUs (AMD EPYC).", "Together these used 63 vCPU-minutes."]}}